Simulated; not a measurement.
{"formula": "Ca3Pt4Si4", "space_group": "Immm", "property": "optical response and colour of a metal", "method": {"name": "r²SCAN", "program": "dft", "known_error": "In our tests on 21 metals, its reflectance near 633 nm missed the measured one by 4 percentage points in the median, but by 19 to 28 in copper, TiN and AuAl₂, and in an earlier test by 38 in VN."}, "notes": ["The spectrum is that of independent particles, without local fields or spin–orbit coupling. The free electrons' damping isn't calculated, but taken as 0.1 eV. The transitions between bands are smeared by 0.1 eV, and their lifetimes, which would smooth peaks and dips, are left out.", "A reflectance is a flat surface's at normal incidence, and the colour is that of its mirror reflection in daylight. They and ε are means over polarisations. The film is free-standing and has that mean ε, and the sunlight is AM1.5G. The sphere is far smaller than the wavelength, and a value for a range is a mean over photon energy.", "The lowest plasmon is taken as the first energy at which ε₁ rises through zero with an ε₂ under 2, or under 5 if that zero is sharp. The strongest peak of energy loss can lie far higher. Over 8 eV ε₁ often grazes zero, so the plasmon can be many eV wide, and another zero could have counted. Its energy hasn't been tested against measurement."], "caution": "The crystal's structure or ground state is in some doubt; see the notes after the results.", "values": {"unscreened_plasma_energy_of_free_electrons_eV": 4.61, "least_unscreened_plasma_energy_over_polarisations_eV": 3.51, "polarisation_of_plasmon_and_onset": "along a", "lowest_plasmon_eV": 15.33, "interband_onset_eV": null, "reflectance_percent": {"450 nm": 50, "550 nm": 58, "633 nm": 59, "650 nm": 60}, "permittivity_at_633_nm": {"ε1": -8.3, "ε2": 13}, "interband_ε2": {"0.5 eV": 81, "0.75 eV": 45, "1 eV": 29, "1.25 eV": 22, "1.5 eV": 20, "2 eV": 12, "3 eV": 6.5, "5 eV": 5.5}, "plasmonic_quality_−ε1/ε2_at_633_nm": 0.66, "colour_CIELAB": {"L*": 81, "a*": -3, "b*": 7, "C*": 8}, "sunlight_absorbed_by_an_opaque_piece_percent": 36, "daylight_through_a_10_nm_film_percent": 36, "width_of_hyperbolic_range_eV": 0.0, "absorption_of_a_small_sphere_in_water_um2_per_um3": {"400 to 700 nm": 26, "700 to 1350 nm": 6.1}, "mean_interband_ε2_from_800_to_2500_nm": 35}, "structure": {"cell": {"a": 4.152, "b": 4.243, "c": 24.247}, "sites": [["Ca", "2a", 0, 0, 0], ["Ca", "4j", 0.5, 0, 0.1471], ["Pt", "4i", 0, 0, 0.4442], ["Pt", "4j", 0.5, 0, 0.3014], ["Si", "4i", 0, 0, 0.249], ["Si", "4j", 0.5, 0, 0.4]], "relaxed_in": "r²SCAN", "starting_structure": "a calculated one from the Alexandria database"}, "ground_state": {"method": "r²SCAN", "program": "dft", "energy_above_hull_meV_per_atom": 78, "magnetic_order": "none"}, "notes_on_the_results": {"notes": ["The free electrons' plasma energy is 4.61 eV (5.7 along a, 4.3 along b and 3.5 along c). The plasmon is given for light polarised along a, where the crystal conducts best. That polarisation's ε₁ first rises through zero at 4.26 eV, but with an ε₂ of 3.8 that is too damped to count as a plasmon. With such a loss a zero counts only if its width is under a fifth of its energy, and this one's width is 1.77 eV. The lowest zero that is sharp, or has little loss, is the plasmon at 15.33 eV.", "For light polarised along a, the ε₂ of the transitions between bands is already over 1 at 0.3 eV, the lowest energy that is looked at, so no onset is given. A clear window, in which it stays under 1 just above the plasmon, is looked for only where the plasmon lies under 5 eV.", "At 633 nm, by axis, ε is −12 + 16i along a, −0.81 + 8.1i along b and −12 + 14i along c. Depending on the polarisation, it reflects 68% along a, 41% along b and 69% along c, a contrast of 28 points.", "Between 0.5 and 5 eV, a small sphere of it in water absorbs with its most prominent peak at 3.96 eV, where its cross-section for each volume is 59 μm² per μm³ and ε is −1.7 + 4.1i for the polarisation that absorbs most. The sphere's plasmon needs ε₁ near −3.5 and a small ε₂.", "From 5.28 eV to 7.83 eV, ε₁ is negative for one polarisation and positive for another, and that is the widest of several such stretches. But to count as hyperbolic it has to be larger in size than ε₂ in both, and no such range is 0.05 eV wide. Within that stretch it comes nearest at 5.80 eV, where ε is 0.68 + 5.2i along a, 2.2 + 4.7i along b and −1.4 + 4.8i along c.", "The remaining notes are on the crystal's structure and ground state.", "Another structure of this formula, one from Alexandria in space group Immm too but with its atoms arranged differently, lies 60 meV per atom below the crystal."]}, "run_times": {"this_property": ["r²SCAN single point with independent-particle optics (11 atoms, 288 k-points, 159 bands, k·p interpolation between the k-points): 4.1 min on 4 vCPUs (Intel Xeon)."]}}